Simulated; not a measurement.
{"formula": "C12H12ClFN2O3", "space_group": "P-1", "property": "relaxed structure and formation energy", "method": {"name": "r²SCAN+rVV10", "program": "dft", "known_error": "On molecular and organic crystals with hydrogen in our tests, none with a Hubbard U, it put 14 formation energies 0.1 eV per atom below their measured enthalpies, and made volumes 5% too small, on average. Its competing phases and elements may have used any of our builds. Put on one zero, their energies agreed within 0.13 meV per atom in nine of ten, but about one magnetic run in fifty ended in another state."}, "notes": ["The hull is built from a list of measured and predicted phases of these elements, in the same method. Most of those were relaxed by a learned potential and then loosely by DFT, which in a few left the potential's cell as it was.", "The formation energy leaves out zero-point energy, which matters with so much hydrogen, and in our tests those of compounds rich in N–H bonds lay 0.06 to 0.19 eV per atom below their measured enthalpies.", "The cohesive energy is relative to free atoms, and not to free molecules.", "An organic compound can lie far above the hull and still keep, since its bonds change only over high barriers.", "The groups are judged by their atoms' distances, and leave out bonds to metals.", "A label such as C1 counts that element's sites, in the structure's order.", "The formation energy is relative to graphite, H₂ molecules, O₂ molecules, N₂ molecules, Cl₂ molecules and F₂ molecules.", "Our list of phases has no other structure of this formula, so none was compared.", "In a crystal of molecules, the gap in r²SCAN+rVV10 was typically 35 to 45% narrower than by G₀W₀ in our tests."], "values": {"formation_energy_eV_per_atom": -0.275, "energy_above_hull_meV_per_atom": 325, "cohesive_energy_eV_per_atom": 4.82, "band_gap_eV": 2.15, "gap_is_direct": false, "least_direct_gap_eV": 2.28, "density_g_per_cm3": 1.57, "volume_Å3_per_atom": 9.75, "magnetic_order": "none", "covalent_groups_of_non_metals_per_formula_unit": {"C12H12ClFN2O3": 1}, "dimensions_of_bonding": 0, "is_polar": false, "nearest_neighbours_Å": {"H–N": 1.03, "C–H": 1.08, "C–O": 1.22, "N–N": 1.29, "C–N": 1.32, "C–F": 1.35, "C–Cl": 1.78}, "neighbours": {"C1 and C9": "2 C at 1.39 to 1.47 Å and 1 N at 1.32 to 1.39 Å", "C2": "2 H at 1.09 Å (108° apart), 1 O at 1.46 Å and 1 C at 1.50 Å (O–C–C 107°)", "C3, C8, C11 and C12": "1 H at 1.08 Å and 2 C at 1.38 to 1.39 Å (C–C–C 118 to 121°)", "C4": "1 F at 1.35 Å and 2 C at 1.38 and 1.39 Å", "C5": "1 O at 1.22 Å and 2 C at 1.47 and 1.53 Å", "C6": "2 O at 1.23 and 1.32 Å (123° apart) and 1 C at 1.47 Å", "C7": "3 H at 1.09 Å and 1 C at 1.50 Å", "C10": "2 H at 1.09 Å (109° apart), 1 C at 1.53 Å and 1 Cl at 1.78 Å (C–C–Cl 111°)", "H1, H2, H3, H4, H6, H7, H8, H9, H10, H11 and H12": "1 C at 1.08 to 1.09 Å", "H5": "1 N at 1.03 Å, facing 1 O at 1.79 Å (N–H···O 132°)", "O1": "2 C at 1.32 and 1.46 Å (116° apart)", "O2 and O3": "1 C at 1.22 to 1.23 Å", "N1": "1 H at 1.03 Å, 1 N at 1.29 Å and 1 C at 1.39 Å (N–N–C 120°)", "N2": "1 N at 1.29 Å and 1 C at 1.32 Å (N–N–C 122°)", "Cl": "1 C at 1.78 Å", "F": "1 C at 1.35 Å"}, "lowest_mixture_of_other_formulas": [{"formula": "C", "share_of_atoms": 0.371}, {"formula": "NH4Cl", "space_group": "P-43m", "share_of_atoms": 0.194, "formation_energy_eV_per_atom": -0.706, "structure_is_from": "the Materials Project"}, {"formula": "NH4HCO3", "space_group": "Pccn", "share_of_atoms": 0.161, "formation_energy_eV_per_atom": -0.965, "structure_is_from": "the Materials Project"}, {"formula": "H2O", "space_group": "R-3", "share_of_atoms": 0.145, "formation_energy_eV_per_atom": -1.067, "structure_is_from": "the Materials Project"}, {"formula": "NH4HF2", "space_group": "Pmna", "share_of_atoms": 0.129, "formation_energy_eV_per_atom": -1.183, "structure_is_from": "the Materials Project"}], "energy_above_that_mixture_meV_per_atom": 325}, "structure": {"cell": {"a": 4.221, "b": 8.924, "c": 16.353, "alpha": 96.91, "beta": 91.2, "gamma": 98.24}, "sites": [["C", "2i", 0.002, 0.2201, 0.2327], ["C", "2i", 0.0984, 0.6718, 0.453], ["C", "2i", 0.1148, 0.7817, 0.8478], ["C", "2i", 0.1346, 0.8918, 0.721], ["C", "2i", 0.2051, 0.3759, 0.8034], ["C", "2i", 0.2402, 0.4603, 0.6571], ["C", "2i", 0.3241, 0.8195, 0.469], ["C", "2i", 0.363, 0.8931, 0.8799], ["C", "2i", 0.3569, 0.4703, 0.7432], ["C", "2i", 0.3719, 0.4043, 0.8887], ["C", "2i", 0.3831, 1.0032, 0.752], ["C", "2i", 0.4981, 1.0034, 0.8323], ["H", "2i", 0.0062, 0.6953, 0.8838], ["H", "2i", 0.1058, 0.3304, 0.507], ["H", "2i", 0.1994, 0.9165, 0.4621], ["H", "2i", 0.2161, 0.5731, 0.4605], ["H", "2i", 0.3369, 0.327, 0.3278], ["H", "2i", 0.304, 0.9107, 0.1435], ["H", "2i", 0.4243, 0.8325, 0.5319], ["H", "2i", 0.3976, 0.524, 0.9143], ["H", "2i", 0.3907, 0.6301, 0.1149], ["H", "2i", 0.455, 0.8926, 0.9423], ["H", "2i", 0.5204, 0.8217, 0.4265], ["H", "2i", 0.4849, 0.0884, 0.7142], ["O", "2i", 0.0196, 0.3414, 0.6322], ["O", "2i", 0.0377, 0.7156, 0.2116], ["O", "2i", 0.3446, 0.5547, 0.6114], ["N", "2i", 0.2533, 0.3281, 0.2685], ["N", "2i", 0.3998, 0.4275, 0.2256], ["Cl", "2i", 0.155, 0.2958, 0.9596], ["F", "2i", 0.0117, 0.8897, 0.6437]], "relaxed_in": "r²SCAN+rVV10", "before_relaxation": {"source": "a measured one from the Crystallography Open Database", "space_group": "P-1", "cell": {"a": 4.363, "b": 9.298, "c": 16.734, "alpha": 94.78, "beta": 93.39, "gamma": 100.82}, "sites": [["C", "2i", 0.0058, 0.2201, 0.2303], ["C", "2i", 0.0913, 0.6739, 0.4485], ["C", "2i", 0.1057, 0.7824, 0.8485], ["C", "2i", 0.1367, 0.8888, 0.725], ["C", "2i", 0.2032, 0.3817, 0.8036], ["C", "2i", 0.2403, 0.4624, 0.6589], ["C", "2i", 0.3026, 0.8202, 0.4614], ["C", "2i", 0.353, 0.8907, 0.8804], ["C", "2i", 0.3544, 0.4759, 0.7445], ["C", "2i", 0.3722, 0.4041, 0.8867], ["C", "2i", 0.3823, 0.9965, 0.7561], ["C", "2i", 0.4902, 0.9971, 0.8344], ["H", "2i", 0.0143, 0.7111, 0.8802], ["H", "2i", 0.0787, 0.3304, 0.5164], ["H", "2i", 0.1843, 0.8956, 0.4531], ["H", "2i", 0.2053, 0.5969, 0.4596], ["H", "2i", 0.309, 0.3277, 0.3174], ["H", "2i", 0.343, 0.9303, 0.1434], ["H", "2i", 0.3978, 0.8349, 0.5155], ["H", "2i", 0.4061, 0.5075, 0.9062], ["H", "2i", 0.4245, 0.623, 0.1168], ["H", "2i", 0.4281, 0.8918, 0.9337], ["H", "2i", 0.4625, 0.8248, 0.4242], ["H", "2i", 0.4741, 0.068, 0.7246], ["O", "2i", 0.03, 0.3441, 0.6355], ["O", "2i", 0.0404, 0.7043, 0.2109], ["O", "2i", 0.3407, 0.5533, 0.6139], ["N", "2i", 0.2556, 0.3265, 0.267], ["N", "2i", 0.4072, 0.424, 0.2244], ["Cl", "2i", 0.1628, 0.2997, 0.9559], ["F", "2i", 0.0202, 0.8853, 0.6476]]}}, "measured": ["Measured at an unlisted temperature: a = 4.363 Å, b = 9.298 Å, c = 16.734 Å, α = 94.78°, β = 93.39° and γ = 100.82° (Alpaslan et al., Acta Crystallographica E, 2005; COD 2206679). The relaxed volume is 8.7% smaller. In the measured cell, the relaxed fractional coordinates put every atom but H within 0.16 Å of its measured place, and every H within 0.30 Å. A measured place of H is often rough, above all where it was found with X-rays, which hardly see H and put it too near the atom that it is bonded to."], "notes_on_the_results": {"notes": ["DFT reaches this structure both by itself and after a learned potential has taken the relaxation's first steps. No distortion of lower symmetry was looked for, except any that an order of spins or orbitals brings, so the crystal may be unstable against one.", "Its volume ends 9% smaller than in the measured structure from which it began. The calculation leaves out thermal and zero-point expansion.", "The strongest bonds, judged by their lengths, form separate C₁₂H₁₂O₃N₂ClF groups, and the shortest contact between those is H–O at 2.33 Å. Between atoms other than H it is C–O at 3.12 Å.", "No moments survive from a start with parallel spins.", "The band gap is indirect, from the zone-boundary point k = (0.5, −0.5, 0) to the zone-boundary point k = (0, 0.5, −0.5). The least direct gap lies at the zone-boundary point k = (0.5, −0.5, 0). Here k is in the reciprocal axes of the conventional cell."]}, "run_times": {"relaxation_and_ground_state": ["The learned potential PET-MAD, first guess at the structure, which DFT may not use (62 atoms): 33 s on 4 vCPUs (AMD EPYC).", "r²SCAN+rVV10 single point, 2 runs (62 atoms, 16 k-points, spin-polarised): 11 to 21 s each on 16 vCPUs.", "r²SCAN+rVV10 relaxation, 5 runs (62 atoms): from 8 s (12 k-points, 2 steps) to 2.2 min (16 k-points, 16 steps) on 16 vCPUs, summing to 3.3 min.", "r²SCAN+rVV10 single point with band energies, 2 runs (62 atoms, 16 k-points): 8 s (bands at 16 k-points) and 12 s (bands at 53 k-points) on 16 vCPUs (AMD EPYC).", "Together these used 68 vCPU-minutes."]}}